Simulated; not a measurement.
{"formula": "TlNbOBr4", "space_group": "C2", "property": "large polarons", "method": {"name": "r²SCAN+rVV10, by Fröhlich's model and Feynman's solution of it, from the band masses, the Born charges and the vibrations at Γ, with the response to a field in r²SCAN", "program": "dft", "known_error": "In our tests on six simple semiconductors and halides, the electrons' coupling lay within 20% of the value that follows from measurements in five (listed by Devreese, arXiv:cond-mat/0004497) and was half of it in CuCl (whose measured phonon we took from memory), and holes, edges of d or f bands and compounds of Pb, Bi or Po weren't tested."}, "notes": ["Spin–orbit coupling is left out. Where an edge is made of the levels of Tl or Br, other than s levels, it can change that carrier's mass severalfold, and the other values change with the mass.", "Masses are in electron masses, at the polar phonons' energy from each band edge, and α is the Fröhlich coupling. The model leaves out short-range forces, which can trap a carrier whatever its α.", "Here k is in the reciprocal vectors of the cell that is given.", "The remaining notes are on the crystal's structure and ground state.", "The gap of a halide in r²SCAN+rVV10 is typically 25 to 35% too narrow, by our tests."], "caution": "Some of these results are doubtful; see the notes after them.", "structure": {"cell": {"a": 13.062, "b": 3.97, "c": 7.656, "beta": 107.62}, "sites": [["Tl", "2a", 0, 0, 0], ["Nb", "2b", 0, 0.5547, 0.5], ["O", "2b", 0, 0.9997, 0.5], ["Br", "4c", 0.1421, 0.4896, 0.3358], ["Br", "4c", 0.1467, 0.4902, 0.8084]], "relaxed_in": "r²SCAN+rVV10", "starting_structure": "a calculated one from the Materials Project"}, "values": {"electron_frohlich_coupling": 3.57, "electron_polaron_binding_meV": 80, "electron_polaron_mass_m_e": null, "hole_frohlich_coupling": 2.62, "hole_polaron_binding_meV": 57, "hole_polaron_mass_m_e": 1.3, "mean_longitudinal_polar_phonon_meV": 20}, "ground_state": {"method": "r²SCAN+rVV10", "program": "dft", "energy_above_hull_meV_per_atom": 0, "magnetic_order": "none"}, "notes_on_the_results": {"notes": ["ε∞ is 5.22 and ε₀ is 13.8, and 1/ε∞ − 1/ε₀, as a mean over directions, is 0.111. The longitudinal polar modes that screen most lie between 7 and 91 meV. One mean stands for them only roughly.", "Electrons, at the zone-boundary point k = (0.5, 0.5, 0): the conductivity mass is 1.0, and α uses ⟨√m⟩² = 1.5. Summed over the polar modes, α is 3.57, and with a mean phonon of 21 meV the length √(ħ/2mω) is 10.9 Å. The polaron is bound by 79.7 meV, and its mass is 6.8. With the band's anisotropy, the coupling is taken to add to the polaron's mass as α = 5.98 would in a round band. By direction and band, the masses run from about 0.42 to 25 or more, so one mass stands for them only roughly. The polaron's mass counts as no value, since at so strong a coupling it rises steeply with any error in α, and the carrier may trap itself.", "Holes, at the zone-boundary point k = (0, 0, 0.5): the conductivity mass is 0.61, and α uses ⟨√m⟩² = 0.73. Summed over the polar modes, α is 2.62, and with a mean phonon of 21 meV the length √(ħ/2mω) is 15.9 Å. The polaron is bound by 56.7 meV, and its mass is 1.3. With the band's anisotropy, the coupling is taken to add to the polaron's mass as α = 3.40 would in a round band. By direction and band, the masses run from about 0.29 to 1.4 or more, so one mass stands for them only roughly.", "With so narrow a calculated gap, ε∞ and a light band's mass can be far off, and the polarons' values with them."]}, "run_times": {"this_property": ["r²SCAN+rVV10 finite-difference Γ-point phonons with their ground state (7 atoms, 80 k-points): 54 s on 16 vCPUs (AMD EPYC).", "r²SCAN DFPT permittivity and Born charges with their ground state (7 atoms, 80 k-points, further k-points of its own for the field's response): 17 s on 16 vCPUs (AMD EPYC).", "r²SCAN+rVV10 single point with band energies, 2 runs (7 atoms, 60 k-points): 8 s (bands at 105 k-points) and 10 s (bands at 189 k-points) on 16 vCPUs (AMD EPYC).", "r²SCAN+rVV10 single point with band energies (7 atoms, 60 k-points, bands at 8 k-points): 9 s on 4 vCPUs (AMD EPYC).", "Together these used 24 vCPU-minutes."]}}